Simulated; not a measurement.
{"formula": "Co8NiSi4B2", "space_group": "I-42m", "property": "relaxed structure and formation energy", "method": {"name": "r²SCAN", "program": "dft", "known_error": "On magnetic metals in our tests, it missed measured formation enthalpies by 0.08 eV per atom and volumes by 2% on average. Its competing phases and elements may have used any of our builds. Put on one zero, their energies agreed within 0.13 meV per atom in nine of ten, but about one magnetic run in fifty ended in another state."}, "notes": ["A learned potential took the relaxation's first steps, and DFT finished it. No distortion of lower symmetry was looked for, except any that an order of spins or orbitals brings, so the crystal may be unstable against one.", "The hull is built from a list of measured and predicted phases of these elements, in the same method. Most of those were relaxed by a learned potential and then loosely by DFT, which in a few left the potential's cell as it was.", "In our tests the cohesive energies of 22 transition metals missed by 0.4 eV per atom on average, and a compound carries its elements' errors in proportion.", "The states at the Fermi level are averaged over about 0.1 eV.", "Our list of phases has no other structure of this formula, so none was compared.", "r²SCAN puts the magnetic metals Cr, Fe and Co too low in energy beside many of their compounds, so one that has been made can seem unstable, most of all where that element is among its competing phases. In our tests, the formation energies of CoSb, Co₂P, Zr₂Co, HfCo₂, FeGe, FeSi and Cr₃Si lay about 0.1 to 0.2 eV per atom above measured ones, but those of Pt's alloys with Cr or Fe (CrPt₃, FePt, FePt₃ and Fe₃Pt) lay about as far below.", "r²SCAN can give a metal moments that are too large, or that the real one lacks, and can choose the wrong order."], "structure": {"cell": {"a": 8.487, "c": 4.173}, "sites": [["Co", "16j", 0.0767, 0.294, 0.2438], ["Ni", "2a", 0, 0, 0], ["Si", "8i", 0.1575, 0.1575, 0.705], ["B", "4c", 0, 0.5, 0]], "relaxed_in": "r²SCAN", "before_relaxation": {"source": "a calculated one, made by putting other elements into a structure from the Materials Project or the Crystallography Open Database and relaxing it with the learned potential PET-OMat", "space_group": "I-42m", "cell": {"a": 8.552, "c": 4.176}, "sites": [["Co", "16j", 0.0769, 0.2969, 0.2476], ["Ni", "2a", 0, 0, 0], ["Si", "8i", 0.1577, 0.1577, 0.7147], ["B", "4c", 0, 0.5, 0]]}}, "values": {"formation_energy_eV_per_atom": -0.356, "energy_above_hull_meV_per_atom": 2, "cohesive_energy_eV_per_atom": 5.26, "band_gap_eV": 0.0, "states_at_fermi_level_per_eV_per_atom": 0.28, "unenhanced_sommerfeld_coefficient_mJ_per_K2_per_mol_of_atoms": 0.66, "density_g_per_cm3": 7.34, "volume_Å3_per_atom": 10.02, "magnetic_order": "ferromagnetic", "kind_of_order_is_decided_in_this_method": true, "net_moment_μB_per_formula_unit": 6.77, "dimensions_of_bonding": 3, "is_polar": false, "nearest_neighbours_Å": {"B–B": 2.09, "Co–B": 2.12, "Ni–Si": 2.26}, "neighbours": {"Co": "2 B at 2.12 and 2.15 Å, 4 Si at 2.30 to 2.62 Å, 7 Co at 2.42 to 2.64 Å and 1 Ni at 2.77 Å", "Ni": "4 Si at 2.26 Å and 8 Co at 2.77 Å", "Si": "1 Ni at 2.26 Å and 8 Co at 2.30 to 2.62 Å", "B": "2 B at 2.09 Å and 8 Co (4 at 2.12 and 4 at 2.15 Å)"}, "shortest_distances_of_other_pairs_Å": {"Si–Si": 3.05}, "lowest_mixture_of_other_formulas": [{"formula": "Co19Si8B4", "space_group": "C2", "share_of_atoms": 0.738, "formation_energy_eV_per_atom": -0.329, "structure_is_from": "the Materials Project"}, {"formula": "Ni2Si", "space_group": "Pnma", "share_of_atoms": 0.1, "formation_energy_eV_per_atom": -0.529, "structure_is_from": "the Materials Project"}, {"formula": "CoSi", "space_group": "P2_13", "share_of_atoms": 0.086, "formation_energy_eV_per_atom": -0.479, "structure_is_from": "the Materials Project"}, {"formula": "CoB", "space_group": "Pnma", "share_of_atoms": 0.076, "formation_energy_eV_per_atom": -0.287, "structure_is_from": "the Materials Project"}], "energy_above_that_mixture_meV_per_atom": 2}, "notes_on_the_results": {"notes": ["The formation energy is relative to ferromagnetic fcc Co (lower in r²SCAN than its usual form), ferromagnetic fcc Ni, diamond Si and α-rhombohedral B."]}, "run_times": {"relaxation_and_ground_state": ["The learned potential PET-OMat, first guess at the structure, which DFT may not use (15 atoms): 8 s on 4 vCPUs (AMD EPYC).", "r²SCAN single point, 3 runs (15 atoms): from 15 s (320 k-points, light settings) to 24 s (320 k-points, spin-polarised, light settings) on 4 vCPUs (AMD EPYC), summing to 55 s.", "r²SCAN single point, 10 runs (spin-polarised): from 11 s (15 atoms, 384 k-points, light settings) to 76 s (60 atoms, 96 k-points, light settings) on 16 vCPUs (AMD EPYC), summing to 5.7 min.", "r²SCAN relaxation, 3 runs (spin-polarised): from 24 s (15 atoms, 320 k-points, 6 steps) to 69 s (30 atoms, 135 k-points, 6 steps) on 16 vCPUs (AMD EPYC), summing to 2.5 min.", "r²SCAN single point, 3 runs (spin-polarised, light settings): from 62 s (30 atoms, 160 k-points) to 4.9 min (15 atoms, 320 k-points) on 16 vCPUs (AMD EPYC), summing to 7.6 min.", "r²SCAN single point with band energies (15 atoms, 648 k-points, bands at 150 k-points, spin-polarised): 36 s on 16 vCPUs (AMD EPYC).", "Together these used 4.5 vCPU-hours."]}}